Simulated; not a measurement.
{"formula": "Cs2PbCoBr6", "space_group": "C2/m", "property": "band gap", "method": {"name": "HSE06, without phonons or spin–orbit coupling, but for the values that name the coupling", "program": "dft", "known_error": "In our tests on 44 magnetic insulators of 3d metals, HSE06 missed the measured gap, mostly an edge of absorption, by 0.7 eV on average, and was usually too wide."}, "notes": ["Whether the gap is direct is judged in the zone of the magnetic cell, which is twice as large as the crystal's primitive cell and folds its bands.", "Excitations within a partly filled d shell can absorb light far below this gap.", "That is with the moments along c, and is only an estimate, since a magnet's band edges may be other states in the two methods.", "The remaining notes are on the crystal's structure and ground state.", "r²SCAN+U+rVV10 can choose the wrong magnetic order, or give one to a crystal that really has none.", "With a U, an order of the d orbitals can distort a crystal far more than it really does."], "structure": {"cell": {"a": 13.145, "b": 7.625, "c": 7.029, "beta": 95.8}, "sites": [["Cs", "4i", 0.3292, 0, 0.2628], ["Pb", "2a", 0, 0, 0], ["Co", "2c", 0, 0, 0.5], ["Br", "4i", 0.1696, 0, 0.7503], ["Br", "8j", 0.0817, 0.2474, 0.3048]], "relaxed_in": "r²SCAN+U+rVV10 (U = 2.3 eV on Co)", "starting_structure": "a calculated one from the Alexandria database"}, "values": {"band_gap_eV": 3.27, "gap_type": "indirect, but nearly direct", "least_direct_gap_eV": 3.29, "band_gap_with_spin_orbit_eV": 3.22, "sizes_of_the_largest_moments_within_atomic_spheres_μB": {"Co": 2.7}}, "ground_state": {"method": "r²SCAN+U+rVV10", "program": "dft", "energy_above_hull_meV_per_atom": 40, "band_gap_eV": 2.46, "band_gap_with_spin_orbit_eV": 2.41, "magnetic_order": "antiferromagnetic"}, "notes_on_the_results": {"notes": ["The gap with spin–orbit coupling is HSE06's, less the 0.05 eV that the coupling takes from the gap in r²SCAN+U+rVV10 on this structure.", "The remaining notes are on the crystal's structure and ground state.", "The crystal's relaxation began in space group P-3m1 with 10 atoms in the primitive cell, and didn't keep that symmetry.", "The spins lie 7.0 Å or more apart and hardly couple, so they would be paramagnetic at all but the lowest temperatures."]}, "run_times": {"this_property": ["HSE06 single point with band energies (20 atoms, 12 k-points, bands at 8 k-points, spin-polarised): 44 s on 32 vCPUs (AMD EPYC)."]}}